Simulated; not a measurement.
{"formula": "Ca4FeGa3O10", "space_group": "P2_1/c", "property": "orbital make-up of the electronic states", "method": {"name": "r²SCAN+U (U = 2.5 eV on Fe), with Löwdin's projections of the states", "program": "our DFT code", "known_error": "In our tests on eleven compounds of Cr to Ni, VASP's U, which acts on other orbitals than our DFT code's, gave the d states 1 to 9 points more of the valence edge, in one made the lowest empty state another band's, and moved the d states' centre up by up to 0.4 eV and the anion's p down by up to 0.6 in the five where those were compared, while another choice of orbitals often changes a share by 10 to 60% of itself."}, "notes": ["Our DFT code projects the states on free atoms' orbitals, made orthogonal by Löwdin's method, and our own script averages over energy, so counts and shares are approximate.", "A shell's centre is the mean energy of the middle 80% of its filled states, over all its element's atoms, and its marks are the means around their 10% and 90% points. Its count includes its share of the bonds, so a formally empty shell has one too.", "What a shell has below the lowest energy that is counted, as in the 2s bands of N, O and F, is left out, so its count can be short.", "Energies are from the valence-band top, and states are counted down to −12 eV, or −17 for Ga 4s. A shell may have gaps between its marks, so its centre is a mean and needn't be a level. Weight in a distant band can pull a mark far out, and the centre too.", "The U lowers the filled states of the shell that it acts on and raises the empty ones, so these figures depend on its size.", "The shares of the highest filled and the lowest empty state are means over any states that are degenerate with them. Those within 0.3 eV can differ, since a flatter band nearby can outweigh that state.", "The rest of the states lies in shells that aren't named, such as most elements' outer s, or in no orbital, as between the atoms. Most metals' empty p shells aren't projected on, so their neighbours' counts and shares take in part of that weight.", "The empty d shell of Ca is projected on for the shares, and not for the counts.", "The d shell of Ca is wide enough to take in part of the neighbours' states, so its weight in the filled states can be too high.", "The remaining notes are on the crystal's structure and ground state.", "In our tests on oxides, the gap in r²SCAN with a U missed measured ones by 0.5 eV on average, and was about as often too wide as too narrow.", "r²SCAN+U can choose the wrong magnetic order, or give one to a crystal that really has none."], "values": {"filled_shells": {"Fe 3d": {"electrons_per_atom": 5.7, "centre_eV": -5.64, "lower_mark_eV": -6.9, "upper_mark_eV": -1.8}, "Ga 4s": {"electrons_per_atom": 0.5, "centre_eV": -6.18, "lower_mark_eV": -7.2, "upper_mark_eV": -4.1}, "Ga 4p": {"electrons_per_atom": 0.8, "centre_eV": -3.87, "lower_mark_eV": -5.4, "upper_mark_eV": -2.2}, "O 2p": {"electrons_per_atom": 5.2, "centre_eV": -2.49, "lower_mark_eV": -5.1, "upper_mark_eV": -1.0}}, "shares_within_0.3_eV_of_the_valence_band_top_percent": {"O 2p": 76, "Fe 3d": 17, "Ga 4p": 1, "Ga 4s": 1, "Ca 3d": 1, "the rest": 5}, "shares_within_0.3_eV_of_the_conduction_band_bottom_percent": {"Fe 3d": 87, "O 2p": 9, "Ca 3d": 2, "Ga 4p": 1, "the rest": 1}, "shares_of_the_highest_filled_state_percent": {"O 2p": 76, "Fe 3d": 17, "Ga 4s": 1, "Ca 3d": 1, "Ga 4p": 1, "the rest": 4}, "shares_of_the_lowest_empty_state_percent": {"Fe 3d": 87, "O 2p": 8, "Ca 3d": 2, "Ga 4p": 1, "the rest": 1}}, "structure": {"cell": {"a": 5.596, "b": 5.384, "c": 15.632, "beta": 110.94}, "sites": [["Ca", "4e", 0.0823, 0.0198, 0.6082], ["Ca", "4e", 0.3664, 0.0199, 0.892], ["Fe", "2a", 0, 0, 0], ["Ga", "2d", 0.5, 0, 0.5], ["Ga", "4e", 0.3192, 0.5487, 0.7505], ["O", "4e", 0.0678, 0.0306, 0.1426], ["O", "4e", 0.2542, 0.7351, 0.0157], ["O", "4e", 0.2841, 0.0302, 0.3585], ["O", "4e", 0.2831, 0.2391, 0.0161], ["O", "4e", 0.3779, 0.6042, 0.25]], "relaxed_in": "r²SCAN+U (U = 2.5 eV on Fe)", "starting_structure": "a calculated one from the Materials Project"}, "ground_state": {"method": "r²SCAN+U", "program": "our DFT code", "energy_above_hull_meV_per_atom": 8, "magnetic_order": "antiferromagnetic"}, "run_times": {"this_property": ["Our DFT code, r²SCAN+U single point with density of states, 2 runs (72 atoms, 48 k-points, 196-point k-mesh for the density of states, spin-polarised): 12 to 16 min each on 16 vCPUs (AMD EPYC).", "Of these, the runs added for the analysis of the shells (methods run: r²SCAN+U) used 3.2 vCPU-hours.", "Of these, the runs added for the analysis of the band edges (methods run: r²SCAN+U) used 4.3 vCPU-hours.", "A calculation may also rest on runs that weren't added for it."]}}